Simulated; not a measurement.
{"formula": "KGaCl4", "space_group": "Pnma", "property": "effective masses", "method": {"name": "r²SCAN+rVV10 without spin–orbit coupling or phonons, as the bare bands' conductivity masses, averaged over each edge's carriers at 300 K", "program": "The DFT code and BoltzTraP2 26.3.1", "known_error": "We have no test on bands as narrow as its holes', whose masses depend strongly on the functional, and whose real carriers often hop as small polarons, while in our tests the electrons' masses of 12 semiconductors were 8% off HSE06's."}, "notes": ["A carrier's mass is the harmonic mean over directions.", "The distance to the next band is the least at one k-point, among the states within 0.1 eV of the edge.", "The remaining notes are on the crystal's structure and ground state.", "The gap of a halide in r²SCAN+rVV10 is typically 25 to 35% too narrow, by our tests."], "structure": {"cell": {"a": 10.29, "b": 7.007, "c": 9.411}, "sites": [["K", "4c", 0.1975, 0.25, 0.218], ["Ga", "4c", 0.0587, 0.25, 0.6851], ["Cl", "4c", 0.2378, 0.25, 0.5621], ["Cl", "4c", 0.3855, 0.25, 0.9476], ["Cl", "8d", 0.0583, 0.5018, 0.8218]], "relaxed_in": "r²SCAN+rVV10", "starting_structure": "a calculated one from the Materials Cloud three-dimensional crystals database, as copied in the data set Massive Atomic Diversity"}, "values": {"electron_mass_mₑ": 0.59, "electron_masses_by_direction_mₑ": {"along b": 0.45, "along c": 0.62, "along a": 0.83}, "electron_density_of_states_mass_mₑ": 0.59, "effective_density_of_conduction_states_at_300_K_per_cm3": 1.1e+19, "conduction_bottom_at": "Γ", "distance_to_the_next_conduction_band_eV": 0.23, "hole_mass_mₑ": 5.6, "hole_masses_by_direction_mₑ": {"along b": 2.1, "along c": 38, "along a": 43}, "hole_density_of_states_mass_mₑ": 11, "effective_density_of_valence_states_at_300_K_per_cm3": 8.6e+20, "valence_top_at": "Γ", "distance_to_the_next_valence_band_eV": 0.0}, "ground_state": {"method": "r²SCAN+rVV10", "program": "dft", "energy_above_hull_meV_per_atom": 9, "magnetic_order": "none"}, "notes_on_the_results": {"notes": ["The remaining notes are on the crystal's structure and ground state.", "The crystal lies 9 meV per atom above another structure of this formula, a measured one (COD 2201772) in space group P2_1/c."]}, "run_times": {"this_property": ["r²SCAN+rVV10 single point with band energies, 6 runs (24 atoms, 16 k-points): from 9 s (bands at 13 k-points) to 58 s (bands at 320 k-points) on 16 vCPUs (AMD EPYC), summing to 3.0 min.", "r²SCAN+rVV10 single point with band energies (24 atoms, 16 k-points, bands at 1 k-point): 19 s on 4 vCPUs (AMD EPYC).", "BoltzTraP2, band interpolation and Boltzmann transport (24 atoms, 17 bands, 249 irreducible k-points): 12 s on 4 vCPUs (AMD EPYC).", "Together these used 51 vCPU-minutes."]}}